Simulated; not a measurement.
{"formula": "Ta4RuRh5", "space_group": "P-1", "property": "plasma frequency and Fermi velocity", "method": {"name": "r²SCAN", "program": "The DFT code and BoltzTraP2 26.3.1", "known_error": "In our tests on 28 metals, its plasma frequencies missed the measured ones by 13% in the median and were mostly too high, most of all in the magnets Fe and FeSn, at 1.7 and 2.6 times the measured."}, "notes": ["BoltzTraP2 interpolated the bands from 5482 irreducible k-points. The sums over the Fermi surface are at 300 K, without spin–orbit coupling. The plasma frequency is Drude's, unscreened. All electrons are taken to have one mean free path λ, which isn't calculated. Correlations that make electrons heavier are left out."], "structure": {"cell": {"a": 4.722, "b": 5.543, "c": 6.395, "alpha": 75.57, "beta": 73.67, "gamma": 77.04}, "sites": [["Ta", "2i", 0.1902, 0.3109, 0.6329], ["Ta", "2i", 0.3623, 0.1282, 0.1902], ["Ru", "1a", 0, 0, 0], ["Rh", "1c", 0, 0.5, 0], ["Rh", "2i", 0.2261, 0.8175, 0.5896], ["Rh", "2i", 0.3922, 0.5962, 0.211]], "relaxed_in": "r²SCAN", "starting_structure": "a calculated one from the Alexandria database"}, "values": {"plasma_frequency_eV": 3.08, "rms_fermi_velocity_1e5_m_per_s": 2.75, "resistivity_times_mean_free_path_1e-16_ohm_m2": 16.1, "lowest_plasma_frequency_eV": 2.68, "highest_plasma_frequency_eV": 3.54, "resistivity_times_mean_free_path_along_best_axis_1e-16_ohm_m2": 12.2, "resistivity_times_mean_free_path_along_worst_axis_1e-16_ohm_m2": 21.5}, "ground_state": {"method": "r²SCAN", "program": "dft", "energy_above_hull_meV_per_atom": 46, "magnetic_order": "none"}, "notes_on_the_results": {"notes": ["The plasma frequency is 3.54 eV at 5° from the normal to the ac plane, 2.97 at 7° from c and 2.68 at 9° from the normal to the bc plane, with a root mean square of 3.08. On their own k-mesh, these sums have 0.74 states per eV and atom at the Fermi level.", "The resistivity times λ is 12.2 × 10⁻¹⁶ Ω m² at 11° from the normal to the ac plane, 17.1 at 11° from c and 21.5 at 9° from the normal to the bc plane, with a harmonic mean of 16.1."]}, "run_times": {"this_property": ["r²SCAN single point with band energies, 12 runs (10 atoms, 294 k-points): from 19 s (bands at 266 k-points) to 31 s (bands at 1,097 k-points) on 16 vCPUs (AMD EPYC), summing to 5.0 min.", "BoltzTraP2, band interpolation and Boltzmann transport, 3 runs (10 atoms, 7 bands): from 3 s (266 irreducible k-points) to 14 s (1,951 irreducible k-points) on 4 vCPUs (Intel Xeon), summing to 21 s.", "BoltzTraP2, band interpolation and Boltzmann transport (10 atoms, 7 bands, 5,482 irreducible k-points): 66 s on 32 vCPUs (AMD EPYC).", "Together these used 2.0 vCPU-hours."]}}